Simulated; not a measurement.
{"formula": "NiZr2Se6", "space_group": "C2/m", "property": "plasma frequency and Fermi velocity", "method": {"name": "r²SCAN+rVV10", "program": "The DFT code and BoltzTraP2 26.3.1", "known_error": "In our tests on 28 metals, its plasma frequencies missed the measured ones by 13% in the median and were mostly too high, most of all in the magnets Fe and FeSn, at 1.7 and 2.6 times the measured."}, "notes": ["BoltzTraP2 interpolated the bands from 2093 irreducible k-points. The sums over the Fermi surface are at 300 K, without spin–orbit coupling. The plasma frequency is Drude's, unscreened. All electrons are taken to have one mean free path λ, which isn't calculated. Correlations that make electrons heavier are left out."], "structure": {"cell": {"a": 13.263, "b": 3.625, "c": 10.289, "beta": 122.1}, "sites": [["Ni", "2a", 0, 0, 0], ["Zr", "4i", 0.3224, 0, 0.7071], ["Se", "4i", -0.0007, 0, 0.2245], ["Se", "4i", 0.2021, 0, 0.1119], ["Se", "4i", 0.3503, 0, 0.457]], "relaxed_in": "r²SCAN+rVV10", "starting_structure": "a calculated one from the Alexandria database"}, "values": {"plasma_frequency_eV": 2.16, "rms_fermi_velocity_1e5_m_per_s": 3.12, "resistivity_times_mean_free_path_1e-16_ohm_m2": 35.4, "lowest_plasma_frequency_eV": 0.39, "highest_plasma_frequency_eV": 2.86, "resistivity_times_mean_free_path_along_best_axis_1e-16_ohm_m2": 20.6, "resistivity_times_mean_free_path_along_worst_axis_1e-16_ohm_m2": 741}, "ground_state": {"method": "r²SCAN+rVV10", "program": "dft", "energy_above_hull_meV_per_atom": 144, "magnetic_order": "none"}, "notes_on_the_results": {"notes": ["The plasma frequency is 2.86 eV at 7° from the normal to the ab plane, 2.39 along b and 0.39 at 7° from a, with a root mean square of 2.16. On their own k-mesh, these sums have 0.43 states per eV and atom at the Fermi level.", "The resistivity times λ is 20.6 × 10⁻¹⁶ Ω m² at 8° from the normal to the ab plane, 28.7 along b and 741 at 8° from a, with a harmonic mean of 35.4."]}, "run_times": {"this_property": ["r²SCAN+rVV10 single point with band energies, 8 runs (9 atoms, 216 k-points): from 14 s (bands at 111 k-points) to 45 s (bands at 1,046 k-points) on 16 vCPUs, summing to 3.2 min.", "BoltzTraP2, band interpolation and Boltzmann transport, 4 runs (9 atoms, 4 bands): from 3 s (111 irreducible k-points) to 22 s (2,093 irreducible k-points) on 4 vCPUs (AMD EPYC), summing to 35 s.", "Together these used 53 vCPU-minutes."]}}